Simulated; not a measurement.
{"formula": "LiTlHgF4", "space_group": "P2_1/m", "property": "refractive index and optical absorption", "method": {"name": "r²SCAN+rVV10 by independent particles, moved to HSE06's gap, without excitons, local fields, phonons or spin–orbit coupling", "program": "dft", "known_error": "In our tests on 54 crystals with direct gaps over 1.2 eV, it missed the refractive index measured below the gap by 3% on average, while Abbe numbers were about a quarter too high, and absorption near the edge was often only half the measured."}, "notes": ["If p, d or f levels of Tl and Hg form a band edge, spin–orbit coupling mixes them, which can brighten a weak or forbidden transition, though not one that parity forbids, and can shrink the spread between polarisations.", "The onsets share the error of HSE06's gap. In our tests on 150 semiconductors to which it gave 1 to 4 eV, HSE06 missed the measured gap by 0.3 eV on average, and was up to about 1 eV too narrow in ionic ones.", "In our tests on five halides of Tl or Pb, HSE06's gap with the coupling was 0.4 to 1.0 eV narrower than the measured one.", "Coordinates of k are in the reciprocal axes of the conventional cell.", "The remaining notes are on the crystal's structure and ground state.", "Without spin–orbit coupling, the gap in r²SCAN+rVV10 of a halide of Tl or Pb is typically about 10% too narrow."], "caution": "The crystal's structure or ground state is in some doubt; see the notes after the results.", "values": {"refractive_index_at_long_wavelengths": 1.79, "electronic_permittivity": 3.2, "refractive_index_at_589_nm": 1.83, "refractive_index_at_589_nm_by_polarisation": {"at 3° from a": 1.81, "along b": 1.83, "nearly perpendicular to the ab plane": 1.87}, "birefringence_at_long_wavelengths": 0.048, "birefringence_at_589_nm": 0.059, "abbe_number": 24, "onset_of_direct_absorption_at_1_per_μm_eV": 3.95, "onset_above_band_gap_eV": 0.5, "onset_of_direct_absorption_at_10_per_μm_eV": 4.47, "direct_absorption_at_589_nm_per_μm": 0, "efficiency_of_an_ideal_solar_cell_0.5_μm_thick_by_direct_absorption_percent": 0.3}, "structure": {"cell": {"a": 5.391, "b": 5.514, "c": 7.279, "beta": 100.91}, "sites": [["Li", "2e", 0.1508, 0.25, 0.2926], ["Tl", "2e", 0.3237, 0.25, 0.8887], ["Hg", "2e", 0.6981, 0.25, 0.4681], ["F", "2e", 0.1331, 0.25, 0.5463], ["F", "2e", 0.818, 0.25, 0.1876], ["F", "4f", 0.3724, -0.0031, 0.2923]], "relaxed_in": "r²SCAN+rVV10", "starting_structure": "a calculated one from the Alexandria database"}, "ground_state": {"method": "r²SCAN+rVV10", "program": "dft", "energy_above_hull_meV_per_atom": 62, "magnetic_order": "none"}, "notes_on_the_results": {"notes": ["Every transition is moved up by 0.77 eV, which makes the least direct gap 3.64 eV, as in HSE06. The band gap in HSE06 is 3.46 eV, and without phonons nothing is absorbed between the two.", "The transition across r²SCAN+rVV10's least direct gap, at the zone-boundary point k = (0, 0, 0.5), is forbidden or nearly so: its Kane energy 2|p|²/m is under 0.01 eV. The first transition at that point whose mean Kane energy is 1 eV or more lies 0.44 eV higher.", "Direct absorption that is under 1 per μm, but can still matter in a thick piece, begins at the least direct gap of 3.64 eV.", "Some polarisation reaches 1 per μm at 3.83 eV, and at 4.12 eV all of them do, a spread of 0.29 eV. The first polarisation lies along b and the last at 4° from a, 90° apart.", "Up to 11 eV, the mean ε₂, smoothed by 0.1 eV, has peaks of 2.3 at 4.9 eV, 4.2 at 7.0 eV, 3.6 at 7.9 eV and 2.7 at 9.1 eV.", "The remaining notes are on the crystal's structure and ground state.", "The crystal's strongest bonds, judged by their lengths, formed layers before its relaxation, and now form a three-dimensional network."]}, "run_times": {"this_property": ["HSE06 single point with band energies (14 atoms, 40 k-points, bands at 6 k-points): 33 s on 16 vCPUs (Intel Xeon).", "r²SCAN+rVV10 single point with independent-particle optics (14 atoms, 72 k-points, 36-point k-mesh for the optics, 109 bands, k·p interpolation between the k-points): 80 s on 4 vCPUs (Intel Xeon).", "r²SCAN+rVV10 single point with independent-particle optics (14 atoms, 72 k-points, 1 k-point for the optics, 24 empty bands): 47 s on 4 vCPUs (Intel Xeon).", "Together these used 17 vCPU-minutes."]}}